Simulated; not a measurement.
{"formula": "Ca2Pd5Zn4", "space_group": "Fmmm", "property": "optical response and colour of a metal", "method": {"name": "r²SCAN", "program": "dft", "known_error": "In our tests on 21 metals, its reflectance near 633 nm missed the measured one by 4 percentage points in the median, but by 19 to 28 in copper, TiN and AuAl₂, and in an earlier test by 38 in VN."}, "notes": ["The spectrum is that of independent particles, without local fields or spin–orbit coupling. The free electrons' damping isn't calculated, but taken as 0.1 eV. The transitions between bands are smeared by 0.1 eV, and their lifetimes, which would smooth peaks and dips, are left out.", "A reflectance is a flat surface's at normal incidence, and the colour is that of its mirror reflection in daylight. They and ε are means over polarisations. The film is free-standing and has that mean ε, and the sunlight is AM1.5G. The sphere is far smaller than the wavelength, and a value for a range is a mean over photon energy.", "The lowest plasmon is taken as the first energy at which ε₁ rises through zero with an ε₂ under 2, or under 5 if that zero is sharp. The strongest peak of energy loss can lie far higher."], "values": {"unscreened_plasma_energy_of_free_electrons_eV": 4.5, "least_unscreened_plasma_energy_over_polarisations_eV": 3.44, "polarisation_of_plasmon_and_onset": "along c", "lowest_plasmon_eV": 7.75, "interband_onset_eV": null, "reflectance_percent": {"450 nm": 54, "550 nm": 60, "633 nm": 60, "650 nm": 60}, "permittivity_at_633_nm": {"ε1": -6.7, "ε2": 15}, "interband_ε2": {"0.5 eV": 61, "0.75 eV": 36, "1 eV": 32, "1.25 eV": 28, "1.5 eV": 19, "2 eV": 15, "3 eV": 7.9, "5 eV": 4.1}, "plasmonic_quality_−ε1/ε2_at_633_nm": 0.44, "colour_CIELAB": {"L*": 82, "a*": -2, "b*": 5, "C*": 5}, "sunlight_absorbed_by_an_opaque_piece_percent": 37, "daylight_through_a_10_nm_film_percent": 31, "width_of_hyperbolic_range_eV": 0.0, "absorption_of_a_small_sphere_in_water_um2_per_um3": {"400 to 700 nm": 23, "700 to 1350 nm": 4.9}, "mean_interband_ε2_from_800_to_2500_nm": 33}, "structure": {"cell": {"a": 5.677, "b": 9.472, "c": 15.223}, "sites": [["Ca", "8i", 0, 0, 0.3701], ["Pd", "4a", 0, 0, 0], ["Pd", "8e", 0.25, 0.25, 0], ["Pd", "8f", 0.25, 0.25, 0.25], ["Zn", "16m", 0, 0.1585, 0.1295]], "relaxed_in": "r²SCAN", "starting_structure": "a calculated one from the Alexandria database"}, "ground_state": {"method": "r²SCAN", "program": "dft", "energy_above_hull_meV_per_atom": 65, "magnetic_order": "none"}, "notes_on_the_results": {"notes": ["The free electrons' plasma energy is 4.50 eV (3.5 along a, 3.4 along b and 6.1 along c). The plasmon is given for light polarised along c, where the crystal conducts best. With the transitions between bands, the lowest plasmon lies at 7.75 eV, where that polarisation's ε₁ rises through zero and ε₂, with the free electrons' part, is 1.8. By axis, the lowest plasmons are: none under 8 eV (a zero at 0.74 eV is too damped) along a, none under 8 eV (a zero at 0.70 eV is too damped) along b and 7.75 eV along c.", "For light polarised along c, the ε₂ of the transitions between bands is already over 1 at 0.3 eV, the lowest energy that is looked at, so no onset is given. A clear window, in which it stays under 1 just above the plasmon, is looked for only where the plasmon lies under 5 eV.", "At 633 nm, by axis, ε is −1.5 + 18i along a, −3.6 + 14i along b and −15 + 14i along c. Depending on the polarisation, it reflects 53% along a, 54% along b and 73% along c, a contrast of 20 points.", "The absorption of a small sphere of it in water has no strong, clear peak between 0.5 and 5 eV, but rises to 89 μm² per μm³ by 5 eV. The sphere's plasmon needs ε₁ near −3.5 and a small ε₂.", "From 6.73 eV to 7.75 eV, ε₁ is negative for one polarisation and positive for another, and that is the widest of several such stretches. But to count as hyperbolic it has to be larger in size than ε₂ in both, and no such range is 0.05 eV wide. Within that stretch it comes nearest at 7.28 eV, where ε is 0.35 + 2.7i along a, −0.03 + 2.4i along b and −0.36 + 1.8i along c."]}, "run_times": {"this_property": ["r²SCAN single point with independent-particle optics (11 atoms, 300 k-points, 150-point k-mesh for the optics, 175 bands, k·p interpolation between the k-points): 98 s on 4 vCPUs (AMD EPYC)."]}}